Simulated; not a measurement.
{"formula": "Hf3Ni2RhAl3", "space_group": "P-62m", "property": "plasma frequency and Fermi velocity", "method": {"name": "r²SCAN", "program": "The DFT code and BoltzTraP2 26.3.1", "known_error": "In our tests on 28 metals, its plasma frequencies missed the measured ones by 13% in the median and were mostly too high, most of all in the magnets Fe and FeSn, at 1.7 and 2.6 times the measured."}, "notes": ["BoltzTraP2 interpolated the bands from 140 irreducible k-points. The sums over the Fermi surface are at 300 K, without spin–orbit coupling. The plasma frequency is Drude's, unscreened. All electrons are taken to have one mean free path λ, which isn't calculated. Correlations that make electrons heavier are left out."], "structure": {"cell": {"a": 6.824, "c": 3.565}, "sites": [["Hf", "3f", 0.4136, 0, 0], ["Ni", "2d", "1/3", "2/3", 0.5], ["Rh", "1a", 0, 0, 0], ["Al", "3g", 0.742, 0, 0.5]], "relaxed_in": "r²SCAN", "starting_structure": "a calculated one from the Open Quantum Materials Database"}, "values": {"plasma_frequency_eV": 3.63, "rms_fermi_velocity_1e5_m_per_s": 4.11, "resistivity_times_mean_free_path_1e-16_ohm_m2": 15.6, "lowest_plasma_frequency_eV": 2.26, "highest_plasma_frequency_eV": 5.42, "resistivity_times_mean_free_path_along_best_axis_1e-16_ohm_m2": 6.97, "resistivity_times_mean_free_path_along_worst_axis_1e-16_ohm_m2": 41.1}, "ground_state": {"method": "r²SCAN", "program": "dft", "energy_above_hull_meV_per_atom": 27, "magnetic_order": "none"}, "notes_on_the_results": {"notes": ["The plasma frequency is 2.26 eV in the ab plane and 5.42 along c, with a root mean square of 3.63. On their own k-mesh, these sums have 0.48 states per eV and atom at the Fermi level.", "The resistivity times λ is 41.1 × 10⁻¹⁶ Ω m² in the ab plane and 6.97 along c, with a harmonic mean of 15.6."]}, "run_times": {"this_property": ["r²SCAN single point with band energies, 2 runs (9 atoms, 396 k-points): 24 s (bands at 56 k-points) and 34 s (bands at 140 k-points) on 4 vCPUs (AMD EPYC).", "r²SCAN single point with band energies (9 atoms, 396 k-points, bands at 320 k-points): 23 s on 16 vCPUs (AMD EPYC).", "BoltzTraP2, band interpolation and Boltzmann transport, 2 runs (9 atoms, 5 bands): 4 s (56 irreducible k-points) and 4 s (140 irreducible k-points) on 4 vCPUs (AMD EPYC).", "Together these used 11 vCPU-minutes."]}}